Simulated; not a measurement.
{"formula": "C10H12N4O3", "space_group": "P2_1", "property": "orbital make-up of the electronic states", "method": {"name": "r²SCAN+rVV10, with Löwdin's projections of the states", "program": "our DFT code", "known_error": "In our tests on 61 crystals, our DFT code and VASP agreed within 0.05 eV on a centre and 1 point on a share nine times in ten, but another choice of orbitals often changes a share by 10 to 60% of itself, and typically moves a centre by 0.1 eV, or by 0.3 for an early metal's d and 0.7 for a metal's p."}, "notes": ["Our DFT code projects the states on free atoms' orbitals, made orthogonal by Löwdin's method, and our own script averages over energy, so counts and shares are approximate.", "A shell's centre is the mean energy of the middle 80% of its filled states, over all its element's atoms, and its marks are the means around their 10% and 90% points. Its count includes its share of the bonds, so a formally empty shell has one too.", "What a shell has below the lowest energy that is counted, as in the 2s bands of N, O and F, is left out, so its count can be short.", "Energies are from the valence-band top, and states are counted down to −12 eV. A shell may have gaps between its marks, so its centre is a mean and needn't be a level. Weight in a distant band can pull a mark far out, and the centre too.", "The shares of the highest filled and the lowest empty state are means over any states that are degenerate with them. Those within 0.3 eV can differ, since a flatter band nearby can outweigh that state.", "The rest of the states lies in shells that aren't named, such as most elements' outer s, or in no orbital, as between the atoms.", "The remaining notes are on the crystal's structure and ground state.", "In a crystal of molecules, the gap in r²SCAN+rVV10 was typically 35 to 45% narrower than by G₀W₀ in our tests."], "values": {"filled_shells": {"C 2p": {"electrons_per_atom": 2.6, "centre_eV": -5.09, "lower_mark_eV": -9.1, "upper_mark_eV": -1.2}, "H 1s": {"electrons_per_atom": 0.7, "centre_eV": -5.41, "lower_mark_eV": -9.5, "upper_mark_eV": -1.5}, "O 2p": {"electrons_per_atom": 4.7, "centre_eV": -3.11, "lower_mark_eV": -7.9, "upper_mark_eV": -0.2}, "N 2p": {"electrons_per_atom": 3.4, "centre_eV": -3.98, "lower_mark_eV": -9.5, "upper_mark_eV": -0.5}}, "shares_within_0.3_eV_of_the_valence_band_top_percent": {"O 2p": 52, "C 2p": 21, "N 2p": 17, "H 1s": 7, "the rest": 3}, "shares_within_0.3_eV_of_the_conduction_band_bottom_percent": {"C 2p": 58, "N 2p": 38, "H 1s": 1, "the rest": 3}, "shares_of_the_highest_filled_state_percent": {"O 2p": 64, "C 2p": 18, "N 2p": 10, "H 1s": 6, "the rest": 3}, "shares_of_the_lowest_empty_state_percent": {"C 2p": 62, "N 2p": 33, "H 1s": 1, "the rest": 3}}, "structure": {"cell": {"a": 4.86, "b": 12.73, "c": 8.036, "beta": 104.35}, "sites": [["C", "2a", 0.0291, 0, 0.3796], ["C", "2a", 0.044, 0.3957, 0.5489], ["C", "2a", 0.0946, 0.0691, 0.5403], ["C", "2a", 0.0955, 0.4106, 0.1265], ["C", "2a", 0.1525, 0.8956, 0.6327], ["C", "2a", 0.1672, 0.615, 0.4174], ["C", "2a", 0.2166, 0.2408, 0.1368], ["C", "2a", 0.2455, 0.3374, 0.0522], ["C", "2a", 0.4139, 0.3347, 0.9344], ["C", "2a", 0.4802, 0.1575, 0.9871], ["H", "2a", 0.0053, 0.329, 0.625], ["H", "2a", 0.0519, 0.4937, 0.1091], ["H", "2a", 0.1487, 0.5324, 0.7187], ["H", "2a", 0.2443, 0.1318, 0.5336], ["H", "2a", 0.241, 0.7018, 0.2261], ["H", "2a", 0.2661, 0.395, 0.5433], ["H", "2a", 0.2663, 0.669, 0.5222], ["H", "2a", 0.2937, 0.0448, 0.2431], ["H", "2a", 0.3369, 0.8442, 0.6451], ["H", "2a", 0.3215, 0.5528, 0.413], ["H", "2a", 0.4628, 0.4033, 0.8666], ["H", "2a", 0.4256, 0.586, 0.0472], ["O", "2a", 0.0798, 0.6672, 0.2579], ["O", "2a", 0.2416, 0.9984, 0.6755], ["O", "2a", 0.2709, 0.9838, 0.3145], ["N", "2a", -0.0018, 0.3556, 0.242], ["N", "2a", 0.0648, 0.2526, 0.2533], ["N", "2a", 0.3351, 0.15, 0.1045], ["N", "2a", 0.4722, 0.7447, 0.0975]], "relaxed_in": "r²SCAN+rVV10", "starting_structure": "a measured one from the Crystallography Open Database"}, "ground_state": {"method": "r²SCAN+rVV10", "program": "our DFT code", "energy_above_hull_meV_per_atom": 265, "magnetic_order": "none"}, "notes_on_the_results": {"notes": ["The remaining notes are on the crystal's structure and ground state.", "Its volume ends 7% smaller than in the measured structure from which it began. The calculation leaves out thermal and zero-point expansion."]}, "run_times": {"this_property": ["Our DFT code, r²SCAN+rVV10 single point with density of states (58 atoms, 72 k-points, 420-point k-mesh for the density of states): 4.5 min on 16 vCPUs (Intel Xeon)."]}}